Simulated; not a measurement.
{"formula": "Tl2GeS3", "space_group": "P-1", "property": "phonon spectrum", "method": {"name": "harmonic phonons by finite displacements in r²SCAN+rVV10", "program": "The DFT code for the forces and phonopy 4.13 for the interpolation, with our own scripts for the force constants and sums", "known_error": "In our tests of r²SCAN on insulators without moments, the highest optical frequency at Γ, without any longitudinal shift, was typically 1.3% from the measured one (91 crystals) and the entropy at 298 K 1.2% (62), with nine in ten within about 6 and 4%, but one soft polar mode was 30% too low."}, "notes": ["The force constants are from frozen waves at 8 distinct wavevectors, on a superlattice that is at least 13 Å across.", "The LO–TO splitting is from Born charges and ε∞ found by perturbation theory with r²SCAN.", "The optical frequencies at Γ are without the shift of the longitudinal modes.", "The sums over the modes are given whether or not the crystal survives to each temperature, and leave out anharmonicity and thermal expansion.", "An instability between the calculated wavevectors could be missed, as could a weak one to a uniform strain.", "The Debye temperature is that of a Debye spectrum with the same mean frequency, and can lie far from the usual one, which rests on the sound waves.", "Wavevectors q are in the reciprocal axes of the conventional cell.", "The vibrations are calculated without spin–orbit coupling, which can shift them with such heavy atoms.", "The remaining notes are on the crystal's structure and ground state.", "The gap in r²SCAN+rVV10 is typically 20 to 30% too narrow, by our tests."], "caution": "Some of these results are doubtful; see the notes after them.", "structure": {"cell": {"a": 6.699, "b": 6.655, "c": 8.385, "alpha": 90.83, "beta": 68.78, "gamma": 67.44}, "sites": [["Tl", "2i", 0.1131, 0.059, 0.1714], ["Tl", "2i", 0.2548, 0.3127, 0.6126], ["Ge", "2i", 0.4307, 0.4527, 0.1862], ["S", "2i", 0.2375, 0.5284, 0.0046], ["S", "2i", 0.2454, 0.7114, 0.4142], ["S", "2i", 0.4907, 0.8842, 0.7663]], "relaxed_in": "r²SCAN+rVV10", "starting_structure": "a calculated one from the Materials Project"}, "values": {"has_imaginary_modes": false, "highest_frequency_cm-1": 437, "optical_frequencies_at_gamma_cm-1": [31, 33, 34, 38, 38, 40, 44, 45, 50, 54, 67, 68, 81, 91, 97, 105, 113, 143, 151, 154, 160, 167, 181, 198, 214, 299, 321, 367, 370, 382, 408, 417, 419], "highest_longitudinal_frequency_at_gamma_cm-1": 437, "frequencies_at_zone_boundary_cm-1": {"q = (0, 1/2, 0)": [16, 16, 26, 31, 33, 35, 35, 39, 43, 43, 49, 55, 61, 68, 70, 81, 89, 94, 111, 122, 146, 149, 154, 162, 165, 181, 205, 212, 298, 318, 367, 370, 381, 412, 421, 432], "q = (0, 1/2, 1/2)": [21, 25, 26, 31, 31, 33, 35, 40, 45, 45, 47, 53, 63, 65, 67, 82, 85, 100, 108, 120, 148, 149, 156, 159, 163, 186, 200, 214, 298, 324, 367, 370, 383, 414, 423, 424], "q = (0, 0, 1/2)": [21, 22, 26, 28, 30, 35, 38, 38, 41, 47, 47, 57, 58, 64, 74, 80, 88, 92, 106, 122, 142, 152, 155, 161, 172, 188, 200, 220, 298, 334, 367, 370, 393, 411, 419, 421], "q = (1/2, 0, 1/2)": [22, 22, 28, 29, 32, 35, 38, 40, 41, 43, 45, 61, 66, 82, 83, 91, 93, 102, 118, 146, 148, 155, 160, 174, 175, 191, 197, 212, 302, 321, 363, 382, 385, 407, 413, 419], "q = (1/2, 0, 0)": [22, 25, 27, 30, 31, 38, 38, 43, 45, 47, 49, 54, 68, 80, 88, 91, 95, 105, 117, 138, 153, 158, 160, 176, 179, 185, 201, 209, 302, 318, 363, 382, 384, 407, 414, 421], "q = (1/2, 1/2, 1/2)": [23, 23, 29, 29, 34, 38, 38, 41, 44, 46, 49, 53, 73, 83, 89, 96, 98, 101, 120, 148, 149, 158, 162, 165, 178, 188, 205, 207, 301, 317, 362, 379, 382, 407, 417, 428], "q = (1/2, 1/2, 0)": [23, 26, 26, 31, 35, 35, 39, 42, 43, 43, 45, 57, 70, 80, 92, 93, 94, 104, 114, 138, 152, 156, 166, 173, 176, 188, 201, 211, 301, 317, 363, 378, 384, 407, 419, 423]}, "dispersion_cm-1": {"(ζ, 0, 0)": {"ζ = 0": [0, 0, 0, 31, 33, 34, 38, 39, 40, 44, 45, 50, 60, 67, 73, 89, 91, 97, 105, 117, 143, 151, 160, 167, 169, 183, 204, 214, 299, 321, 370, 373, 384, 408, 419, 421], "ζ = 1/4*": [15, 21, 27, 30, 33, 35, 37, 40, 43, 46, 48, 49, 65, 79, 81, 88, 97, 98, 114, 125, 149, 152, 160, 168, 177, 183, 203, 212, 300, 319, 365, 379, 384, 408, 416, 422], "ζ = 1/2": [22, 25, 27, 30, 31, 38, 38, 43, 45, 47, 49, 54, 68, 80, 88, 91, 95, 105, 117, 138, 153, 158, 160, 176, 179, 185, 201, 209, 302, 318, 363, 382, 384, 407, 414, 421]}, "(0, ζ, 0)": {"ζ = 0": [0, 0, 0, 31, 33, 34, 38, 38, 40, 45, 45, 50, 56, 67, 80, 82, 91, 97, 106, 123, 143, 151, 154, 160, 167, 182, 211, 214, 299, 322, 367, 370, 382, 408, 419, 437], "ζ = 1/4*": [8, 17, 27, 30, 32, 34, 37, 39, 40, 44, 45, 52, 59, 66, 75, 84, 87, 96, 109, 122, 144, 151, 155, 160, 164, 183, 208, 213, 299, 320, 367, 370, 381, 411, 419, 435], "ζ = 1/2": [16, 16, 26, 31, 33, 35, 35, 39, 43, 43, 49, 55, 61, 68, 70, 81, 89, 94, 111, 122, 146, 149, 154, 162, 165, 181, 205, 212, 298, 318, 367, 370, 381, 412, 421, 432]}, "(0, 0, ζ)": {"ζ = 0": [0, 0, 0, 31, 33, 34, 38, 40, 42, 45, 45, 50, 56, 67, 69, 91, 96, 97, 106, 114, 143, 151, 154, 160, 167, 194, 214, 214, 299, 334, 367, 370, 394, 408, 419, 422], "ζ = 1/4*": [12, 13, 27, 30, 32, 34, 35, 39, 43, 45, 46, 49, 57, 65, 71, 88, 91, 95, 106, 118, 143, 152, 155, 160, 169, 193, 203, 220, 299, 334, 367, 370, 394, 410, 419, 422], "ζ = 1/2": [21, 22, 26, 28, 30, 35, 38, 38, 41, 47, 47, 57, 58, 64, 74, 80, 88, 92, 106, 122, 142, 152, 155, 161, 172, 188, 200, 220, 298, 334, 367, 370, 393, 411, 419, 421]}}, "density_of_states": {"bin_width_cm-1": 25, "percent_of_modes": [5, 25, 8, 11, 5, 4, 11, 4, 5, 0, 0, 2, 3, 1, 4, 4, 7, 1]}, "mean_frequency_cm-1": 155, "mean_frequency_by_element_cm-1": {"Tl": 41, "Ge": 206, "S": 213}, "debye_temperature_of_the_mean_frequency_K": 297, "widest_gap_cm-1": 77, "branch_groups": [{"branches": 28, "range_cm-1": [0, 221], "kinetic_energy_percent": {"S": 43, "Tl": 43, "Ge": 14}}, {"branches": 1, "range_cm-1": [298, 302], "kinetic_energy_percent": {"S": 81, "Ge": 19}}, {"branches": 1, "range_cm-1": [317, 336], "kinetic_energy_percent": {"S": 78, "Ge": 22}}, {"branches": 3, "range_cm-1": [362, 399], "kinetic_energy_percent": {"S": 83, "Ge": 17}}, {"branches": 3, "range_cm-1": [406, 437], "kinetic_energy_percent": {"S": 65, "Ge": 35}}], "zero_point_energy_meV_per_atom": 28.8, "vibrational_free_energy_meV_per_atom": {"50 K": 26, "100 K": 18, "200 K": -11, "298 K": -51, "600 K": -215, "1000 K": -491}, "vibrational_entropy_J_per_K_mol_atoms": {"50 K": 10.8, "100 K": 20.7, "200 K": 34.2, "298 K": 43.2, "600 K": 59.9, "1000 K": 72.5}, "isochoric_heat_capacity_J_per_K_mol_atoms": {"50 K": 11.8, "100 K": 17.0, "200 K": 21.6, "298 K": 23.2, "600 K": 24.5, "1000 K": 24.8}, "isochoric_specific_heat_at_298_K_J_per_g_K": 0.241, "mean_on_site_force_constant_N_per_m": {"Tl": 26, "Ge": 260, "S": 114}, "rms_displacement_along_one_axis_at_298_K_Å": null, "rms_displacement_along_one_axis_at_0_K_Å": null, "rms_displacement_by_axis_at_298_K_Å": null}, "ground_state": {"method": "r²SCAN+rVV10", "program": "dft", "energy_above_hull_meV_per_atom": 0, "magnetic_order": "none"}, "notes_on_the_results": {"notes": ["No mode is imaginary at the wavevectors that were calculated. Between them the interpolation dips to 4i cm⁻¹ in a few modes, which is probably its own error. Calculated directly at q = (1/8, 1/8, 1/8), where it gave 3i, the lowest mode is 9 cm⁻¹.", "The zone's boundary is listed only where a wave doubles the cell. The softest mode there has 84% of its kinetic energy on Tl and 14% on S.", "The displacements are unsettled and may be far off, and the sums at 50 to 200 K are less sure than the rest, since they rest on the longest waves, which the interpolation makes too soft.", "The dispersion's lines are in the reciprocal axes of the conventional cell, and run from Γ up to the wave that doubles the primitive cell. A point with * is interpolated, which is least sure for the lowest branches, and can make a real mode imaginary. At ζ = 0 the longitudinal modes have their shift for that direction. Here the interpolation may well make the lowest modes too soft.", "The remaining notes are on the crystal's structure and ground state.", "Learned potentials relaxed some other structures of this formula and put them higher, and DFT didn't calculate them, so one may still be lower."]}, "run_times": {"this_property": ["r²SCAN+rVV10 single point, 182 runs: from 10 s (12 atoms, 96 k-points) to 2.3 min (96 atoms, 18 k-points) on 16 vCPUs, summing to 88 min.", "r²SCAN DFPT permittivity and Born charges with their ground state (12 atoms, 48 k-points, further k-points of its own for the field's response): 64 s on 16 vCPUs (Intel Xeon 6975P-C).", "phonopy, phonon spectrum and thermal properties from given force constants (12 atoms): 4 s on 4 vCPUs (AMD EPYC).", "phonopy, phonon density of states from given force constants (12 atoms): 3 s on 4 vCPUs (AMD EPYC).", "phonopy, phonon dispersion from given force constants (12 atoms): 2 s on 4 vCPUs (AMD EPYC).", "Together these used 24 vCPU-hours."]}}